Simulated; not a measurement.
{"formula": "CeAg3I8", "space_group": "R-3m", "property": "electric field gradients and quadrupole couplings", "method": {"name": "r²SCAN+rVV10", "program": "dft", "known_error": "In our tests on 74 crystals, none a known magnet or with a U, 83 quadrupole couplings lay typically 10% from the measured ones, but small ones can be far off, and in four salts with nearly degenerate d orbitals Fe's Mössbauer splittings were mostly 1.6 to 3 times too large."}, "notes": ["The gradients are for atoms at rest. Vzz is the tensor's principal value of largest size. A coupling is the size of eQVzz/h, for the isotope's tabulated quadrupole moment Q (Stone, IAEA, INDC(NDS)-0833, 2021). A site's number counts its element's sites in the structure's order.", "Spin–orbit coupling is left out, which can move the gradients at and beside Ce and I. In our tests it moved some heavy elements' by next to nothing, and Bi's in Bi₂Se₃ by over half.", "The gradients are those of the magnetic state, whose order, uneven filling of the orbitals or slight distortion can give a site a gradient or an asymmetry that the structure's symmetry forbids. Where it makes a site's atoms differ, the largest is given. An NQR line leaves out the hyperfine field of that order, which would split it.", "The remaining notes are on the crystal's structure and ground state.", "r²SCAN leaves the 4f electron of trivalent Ce at the Fermi level, which can make an insulator a metal. A partly filled 4f shell has several states in r²SCAN, and a calculation can end in one that is up to 0.1 eV per atom above the lowest.", "Without a U, r²SCAN+rVV10 can turn an insulating oxide or halide with moments into a metal.", "r²SCAN+rVV10 can give a metal moments that are too large, or that the real one lacks, and can choose the wrong order."], "caution": "Some of these results are doubtful; see the notes after them.", "structure": {"cell": {"a": 8.453, "c": 20.677}, "sites": [["Ag", "9d", 0.5, 0, 0.5], ["Ce", "3b", 0, 0, 0.5], ["I", "6c", 0, 0, 0.2404], ["I", "18h", 0.1648, 0.8352, 0.5889]], "relaxed_in": "r²SCAN+rVV10", "starting_structure": "a calculated one from the Alexandria database"}, "values": {"sites": {"Ag": {"Vzz_1e21_V_per_m2": -2.84, "asymmetry": 0.06}, "Ce": {"Vzz_1e21_V_per_m2": null}, "I1": {"Vzz_1e21_V_per_m2": -14.0, "asymmetry": 0.01, "Vzz_axis": "along c", "isotope": "127I", "quadrupole_coupling_size_MHz": 233, "highest_NQR_line_MHz": 69.8}, "I2": {"Vzz_1e21_V_per_m2": -3.3, "asymmetry": 0.54, "Vzz_axis": "at right angles to c", "isotope": "127I", "quadrupole_coupling_size_MHz": 55.0, "highest_NQR_line_MHz": 15.7}}}, "ground_state": {"method": "r²SCAN+rVV10", "program": "dft", "energy_above_hull_meV_per_atom": 39, "magnetic_order": "ferromagnetic", "kind_of_order_is_decided_in_this_method": false}, "notes_on_the_results": {"notes": ["In 10²¹ V/m², Vzz comes out as −4.45 (asymmetry 0.00) at Ce. That isn't given as a value, since the f shell may be partly filled, and this calculation can't be relied on for which of its orbitals are filled.", "By Löwdin's projections, I1's p orbital along the axis of Vzz holds 1.84 electrons, and the two across it 1.75 each on average; I2's p orbital along the axis of Vzz holds 1.74 electrons, and the two across it 1.76 each on average. These counts move charge from anions to cations, so they compare only between sites with like neighbours, and to about 0.03 electron. In our tests an imbalance of under 0.2 electron followed the gradient poorly.", "At Ag, a coarser mesh of k-points may change the gradient by up to a quarter, or by 0.04 × 10²¹ V/m² where it is small.", "The remaining notes are on the crystal's structure and ground state.", "The crystal's relaxation began in space group C2/m with 12 atoms in the primitive cell, and ended within 0.03 Å of the higher symmetry of space group R-3m.", "The magnetic order is undecided, since a rougher run with opposed spins, which are slight within the atomic spheres, ended near or below parallel spins and wasn't followed up.", "Spin–orbit coupling takes the ground state's density of states at the Fermi level from 0.75 to 0.94 per eV per atom. So large a change may come from a sharp peak, and is then unreliable.", "Spin–orbit coupling takes the ground state's largest spin moment from 0.15 to 0.04 μB."]}, "run_times": {"this_property": ["r²SCAN+rVV10 single point with electric field gradients, 2 runs (12 atoms, spin-polarised): 1.8 min (6×6×6 k-mesh) and 10 min (432 k-points) on 16 vCPUs.", "r²SCAN+rVV10 single point (12 atoms, 6×6×6 k-mesh, spin-polarised): 4.6 min on 16 vCPUs (Intel Xeon).", "Together these used 4.4 vCPU-hours."]}}